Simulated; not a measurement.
{"formula": "TbRhGe2", "space_group": "Immm", "property": "electric field gradients and quadrupole couplings", "method": {"name": "r²SCAN", "program": "our DFT code", "known_error": "In our tests on 74 crystals, 83 quadrupole couplings of various elements lay typically 10% from the measured ones, and within 25% four times in five, though small ones can be far off."}, "notes": ["The gradients are for atoms at rest. Vzz is the tensor's principal value of largest size. A coupling is the size of eQVzz/h, for the isotope's tabulated quadrupole moment Q (Stone, IAEA, INDC(NDS)-0833, 2021). A site's number counts its element's sites in the structure's order.", "In our tests on five metals of lanthanides with 4f in the core, each relaxed in both codes, our DFT code's and VASP's gradients at atoms other than the lanthanide and Pt differed by up to a quarter, and small ones and their asymmetries by more.", "Any hyperfine field from the 4f moments of Tb is left out.", "The remaining notes are on the crystal's structure and ground state.", "Tb is calculated as trivalent, with its 4f electrons held in the core, so their moment and levels are left out. Its PAW file is pslibrary's, regenerated with an added f projector that was set by agreement with VASP."], "caution": "Some of these results are doubtful; see the notes after them.", "structure": {"cell": {"a": 4.278, "b": 8.862, "c": 15.896}, "sites": [["Tb", "4g", 0, 0.2362, 0], ["Tb", "4i", 0, 0, 0.2063], ["Rh", "8l", 0, 0.2479, 0.3535], ["Ge", "4i", 0, 0, 0.4213], ["Ge", "4j", 0.5, 0, 0.0774], ["Ge", "8l", 0, 0.3461, 0.198]], "relaxed_in": "r²SCAN", "starting_structure": "a calculated one from the Open Quantum Materials Database"}, "values": {"sites": {"Tb1": {"Vzz_1e21_V_per_m2": null}, "Tb2": {"Vzz_1e21_V_per_m2": null}, "Rh": {"Vzz_1e21_V_per_m2": -6.82, "asymmetry": 0.79}, "Ge1": {"Vzz_1e21_V_per_m2": -14.3, "asymmetry": 0.33, "Vzz_axis": "along b", "isotope": "73Ge", "quadrupole_coupling_size_MHz": 67.8, "highest_NQR_line_MHz": 11.2}, "Ge2": {"Vzz_1e21_V_per_m2": -5.73, "asymmetry": 0.61, "Vzz_axis": "along b", "isotope": "73Ge", "quadrupole_coupling_size_MHz": 27.1, "highest_NQR_line_MHz": 4.38}, "Ge3": {"Vzz_1e21_V_per_m2": 12.0, "asymmetry": 0.23, "Vzz_axis": "at 90° to its shortest bond (to Rh)", "isotope": "73Ge", "quadrupole_coupling_size_MHz": 56.8, "highest_NQR_line_MHz": 9.42}}}, "ground_state": {"method": "r²SCAN", "program": "our DFT code", "energy_above_hull_meV_per_atom": 0, "magnetic_order_without_4f_moments": "none"}, "notes_on_the_results": {"notes": ["In 10²¹ V/m², Vzz comes out as +11.9 (asymmetry 0.79) at Tb1 and −5.13 (asymmetry 0.35) at Tb2. That isn't given as a value, since the 4f electrons are frozen as a round shell, which leaves out their own gradient.", "By Löwdin's projections, Ge1's p orbital along the axis of Vzz holds 1.06 electrons, and the two across it 0.86 each on average; Ge2's p orbital along the axis of Vzz holds 1.09 electrons, and the two across it 0.99 each on average; Ge3's p orbital along the axis of Vzz holds 0.81 electrons, and the two across it 0.98 each on average. These counts move charge from anions to cations, so they compare only between sites with like neighbours, and to about 0.03 electron. In our tests an imbalance of under 0.2 electron followed the gradient poorly.", "At Rh, a coarser mesh of k-points may change the gradient by up to a quarter, or by 0.04 × 10²¹ V/m² where it is small.", "The remaining notes are on the crystal's structure and ground state.", "Learned potentials relaxed some other structures of this formula and put them higher, and DFT didn't calculate them, so one may still be lower."]}, "run_times": {"this_property": ["Our DFT code, r²SCAN single point with electric field gradients, 2 runs (16 atoms): 15 s (288 k-points) and 30 s (640 k-points) on 16 vCPUs (AMD EPYC).", "Our DFT code, r²SCAN single point (16 atoms, 288 k-points): 22 s on 16 vCPUs (AMD EPYC).", "Together these used 18 vCPU-minutes."]}}